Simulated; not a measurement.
{"formula": "YbIrIn5", "space_group": "P4/mmm", "property": "surface energy and work function", "of": {"face": "(0 0 1)", "termination": "half a plane of Ir, with 2 In at 1.49 Å beneath it as cut"}, "method": {"name": "r²SCAN on a slab", "program": "dft", "known_error": "In our r²SCAN tests, work functions were 0.2 eV too low on average and up to 0.7 (37 faces of 16 crystals), and five elements' mean surface energies within 21% of measurement; compounds' are untested."}, "notes": ["The surface stress is rough: in our test on one face of a metal, it went from 0.8 to 1.9 N/m with the mesh and the thickness.", "The cut leaves half of one plane on each side, and a face that ends in a whole plane can have very different values.", "The cut breaks 18.6 Ir–In (2.76 Å) and 9.3 In–In (2.98 Å) bonds per nm², for the two new faces together.", "The slab is bare and stoichiometric. A learned potential (PET-OMat) chose its cut and starting positions, from which r²SCAN relaxed it. A reconstruction may have been missed, and no other thickness was tried.", "The values leave out spin–orbit coupling.", "The remaining notes are on the crystal's structure and ground state.", "r²SCAN binds trivalent Yb too weakly, by about 0.6 eV for each Yb atom beyond its usual error, and divalent YbCl₂ by 0.4, in our tests against measurement. It also puts Yb's filled 4f levels too high, which narrows the gap of a compound of divalent Yb or closes it."], "structure": {"cell": {"a": 4.635, "c": 7.448}, "sites": [["Yb", "1a", 0, 0, 0], ["Ir", "1b", 0, 0, 0.5], ["In", "1c", 0.5, 0.5, 0], ["In", "4i", 0, 0.5, 0.2996]], "relaxed_in": "r²SCAN", "starting_structure": "a measured one from the Crystallography Open Database", "slab": {"atoms": 28, "thickness_A": 14.9, "surface_cell": {"a": 6.56, "b": 6.56, "gamma": 90.0}}}, "values": {"surface_energy_J_per_m2": 1.11, "work_function_eV": 4.53, "tensile_surface_stress_averaged_over_directions_N_per_m": -1.1, "outer_atoms_move_out_from_slab_middle_A": {"Ir": -0.86}}, "ground_state": {"method": "r²SCAN", "program": "dft", "energy_above_hull_meV_per_atom": 0, "magnetic_order": "none"}, "notes_on_the_results": {"notes": ["Relaxing forms new Yb–Ir bonds of 2.71 Å.", "Another cut of this face gives 0.94 J/m², as the mean of its two sides.", "The remaining notes are on the crystal's structure and ground state.", "Spin–orbit coupling takes the ground state's density of states at the Fermi level from 0.37 to 0.49 per eV per atom."]}, "run_times": {"this_property": ["The learned potential PET-OMat, first guess at the structure, which DFT may not use (7 atoms): 7 s on 4 vCPUs (AMD EPYC).", "The learned potential PET-OMat, screening and relaxations of candidate slabs, 3 runs (at most 112 atoms): from 57 s (1 face) to 4.9 min (13 faces) on 16 vCPUs, summing to 6.8 min.", "r²SCAN relaxation in a fixed cell, 5 runs (cell with vacuum): from 24 s (14 atoms, 64 k-points, 4 steps) to 2.1 min (35 atoms, 24 k-points, 6 steps) on 16 vCPUs (Intel Xeon), summing to 5.8 min.", "r²SCAN single point, 6 runs: from 15 s (14 atoms, 9×9×9 k-mesh) to 1.8 min (42 atoms, 48 k-points, cell with vacuum) on 16 vCPUs (Intel Xeon), summing to 6.3 min.", "r²SCAN single point, 4 runs: from 25 s (7 atoms, 1,296 k-points) to 72 s (7 atoms, 1,458 k-points) on 4 vCPUs (Intel Xeon), summing to 3.7 min.", "Together these used 5.3 vCPU-hours.", "These runs were for 5 cuts of its faces together."]}}